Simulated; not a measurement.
{"formula": "Bi2Si2O7", "space_group": "C2/m", "property": "Seebeck coefficient against doping and temperature", "of": {"carriers": "holes"}, "method": {"name": "Boltzmann equation at a constant relaxation time, on r²SCAN's bands with spin–orbit coupling", "program": "The DFT code and BoltzTraP2 26.3.1", "known_error": "In our only tests with gaps over 1 eV in r²SCAN, on three oxides and TiCoSb, whose gaps reach 2.2 eV, it fell short of all 14 measured coefficients, typically by a third."}, "notes": ["BoltzTraP2 interpolated the bands from 189 k-points that symmetry leaves distinct, and misses further points near the edges by about 1 meV.", "Each mass is that of one parabolic band with as many holes and the same conductivity or Seebeck coefficient.", "The values without an axis are for grains of all orientations side by side. In so low a symmetry the axes are the conductivity's principal ones, which are found anew at each doping and temperature.", "While one sign of carrier conducts, the coefficient depends on how the relaxation time changes with energy, and not on its length. The second set of values has scattering in proportion to the density of states, which in doped crystals missed measurements by more, nearly always falling short, and sometimes had the wrong sign.", "The highest power factor is sought among the dopings of 10¹⁷ to 10²¹ per cm³ that give the coefficient the carriers' own sign, and leave the Fermi level within 0.5 eV of the gap.", "Doping only moves the Fermi level in the static crystal's bands, which is crude at 10²¹ per cm³. Phonon drag and polarons are left out, and whether the crystal can be so doped or so heated isn't calculated.", "The remaining notes are on the crystal's structure and ground state.", "With spin–orbit coupling a gap in r²SCAN is usually too narrow, so it needn't be nearer the real one than the gap without."], "values": {"net_doping_per_cm3": [1e+18, 1e+19, 1e+20, 1e+21], "seebeck_coefficient_microvolt_per_K": {"300 K": [565, 368, 182, 50], "600 K": [653, 455, 261, 94], "900 K": [703, 505, 308, 128]}, "seebeck_coefficient_with_scattering_by_density_of_states_microvolt_per_K": {"300 K": [509, 313, 139, 21], "600 K": [603, 405, 213, 53], "900 K": [652, 454, 258, 82]}, "seebeck_coefficient_by_axis_microvolt_per_K": {"best conducting": {"300 K": [567, 370, 183, 48], "600 K": [653, 455, 260, 92], "900 K": [701, 503, 306, 125]}, "second": {"300 K": [565, 368, 181, 51], "600 K": [652, 454, 260, 98], "900 K": [704, 506, 310, 133]}, "third": {"300 K": [559, 362, 178, 54], "600 K": [656, 459, 265, 94], "900 K": [706, 508, 312, 125]}}, "conductivity_over_relaxation_time_1e18_per_ohm_m_s": {"300 K": [0.027, 0.27, 2.6, 21], "600 K": [0.024, 0.24, 2.3, 20], "900 K": [0.021, 0.21, 2.1, 18]}, "conductivity_over_relaxation_time_by_axis_1e18_per_ohm_m_s": {"best conducting": {"300 K": [0.038, 0.38, 3.7, 31], "600 K": [0.035, 0.35, 3.4, 29], "900 K": [0.031, 0.31, 3.1, 26]}, "second": {"300 K": [0.029, 0.29, 2.8, 23], "600 K": [0.026, 0.26, 2.5, 22], "900 K": [0.023, 0.23, 2.3, 20]}, "third": {"300 K": [0.013, 0.13, 1.2, 10], "600 K": [0.011, 0.11, 1.1, 9.6], "900 K": [0.01, 0.1, 1.0, 8.8]}}, "fermi_level_below_the_valence_band_top_eV": {"300 K": [-0.11, -0.04, 0.03, 0.19], "600 K": [-0.27, -0.15, -0.02, 0.17], "900 K": [-0.45, -0.27, -0.09, 0.15]}, "conductivity_mass_in_electron_masses": {"300 K": [1.1, 1.1, 1.1, 1.3], "600 K": [1.2, 1.2, 1.2, 1.4], "900 K": [1.3, 1.3, 1.3, 1.5]}, "seebeck_mass_in_electron_masses": {"300 K": [1.7, 1.7, 1.8, 1.7], "600 K": [1.7, 1.7, 1.7, 1.7], "900 K": [1.7, 1.7, 1.7, 1.6]}, "highest_power_factor_over_relaxation_time_1e10_W_per_m_K2_s": {"300 K": 8.8, "600 K": 21, "900 K": 32}, "doping_at_that_power_factor_per_cm3": {"300 K": 2e+20, "600 K": 4e+20, "900 K": 6e+20}, "seebeck_coefficient_at_that_power_factor_microvolt_per_K": {"300 K": 148, "600 K": 153, "900 K": 164}, "gap_of_these_bands_eV": 2.28}, "structure": {"cell": {"a": 7.093, "b": 9.271, "c": 4.714, "beta": 99.98}, "sites": [["Bi", "4g", 0, 0.306, 0], ["Si", "4i", 0.2185, 0, 0.4285], ["O", "2c", 0, 0, 0.5], ["O", "4i", 0.3692, 0, 0.7355], ["O", "8j", 0.2503, 0.1455, 0.251]], "relaxed_in": "r²SCAN", "starting_structure": "a calculated one, made by putting other elements into a structure from the Materials Project or the Crystallography Open Database and relaxing it with the learned potential PET-OMat"}, "ground_state": {"method": "r²SCAN", "program": "dft", "energy_above_hull_meV_per_atom": 53, "magnetic_order": "none"}, "notes_on_the_results": {"notes": ["The bands have a gap of 2.28 eV, against a gap of 2.74 eV without spin–orbit coupling.", "Within 0.3 eV of their top, the valence bands have maxima at a point near k = (0.22, 0, 0.33) (2 valleys). Here k is in the reciprocal axes of the conventional cell. Valleys with a barrier of under 15 meV between them count as one.", "The remaining notes are on the crystal's structure and ground state.", "Without spin–orbit coupling, a wide gap in r²SCAN of an oxide of Bi is typically within about 10% of the measured edge of absorption."]}, "run_times": {"this_property": ["r²SCAN+SOC single point with band energies, 2 runs (11 atoms, 75 k-points): 8 s (bands at 84 k-points) and 20 s (bands at 133 k-points) on 16 vCPUs (AMD EPYC).", "BoltzTraP2, band interpolation and Boltzmann transport (11 atoms, 5 bands, 189 irreducible k-points): 4 s on 4 vCPUs (AMD EPYC).", "BoltzTraP2, band interpolation and search for valleys (11 atoms, 5 bands, 189 irreducible k-points): 2 s on 4 vCPUs (AMD EPYC).", "Together these used 7.9 vCPU-minutes."]}}